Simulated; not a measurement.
{"formula": "Cs4Sc6CCl13", "space_group": "I4_1/amd", "property": "electric field gradients and quadrupole couplings", "method": {"name": "r²SCAN+rVV10", "program": "dft", "known_error": "In our tests on 74 crystals, none a known magnet or with a U, 83 quadrupole couplings lay typically 10% from the measured ones, but small ones can be far off, and in four salts with nearly degenerate d orbitals Fe's Mössbauer splittings were mostly 1.6 to 3 times too large."}, "notes": ["The gradients are for atoms at rest. Vzz is the tensor's principal value of largest size. A coupling is the size of eQVzz/h, for the isotope's tabulated quadrupole moment Q (Stone, IAEA, INDC(NDS)-0833, 2021). A site's number counts its element's sites in the structure's order.", "The gradients are those of the magnetic state, whose order, uneven filling of the orbitals or slight distortion can give a site a gradient or an asymmetry that the structure's symmetry forbids. Where it makes a site's atoms differ, the largest is given. An NQR line leaves out the hyperfine field of that order, which would split it.", "The remaining notes are on the crystal's structure and ground state.", "Without a U, r²SCAN+rVV10 can turn an insulating oxide or halide with moments into a metal.", "r²SCAN+rVV10 can give a metal moments that are too large, or that the real one lacks, and can choose the wrong order."], "caution": "The crystal's structure or ground state is in some doubt; see the notes after the results.", "structure": {"origin_choice": 2, "cell": {"a": 15.16, "c": 10.301}, "sites": [["Cs", "16g", 0.3422, 0.5922, 0.875], ["Sc", "8e", 0, 0.25, 0.0923], ["Sc", "16h", 0, 0.1024, 0.8764], ["C", "4a", 0, 0.75, 0.125], ["Cl", "4b", 0, 0.25, 0.375], ["Cl", "16g", 0.1682, 0.4182, 0.875], ["Cl", "16h", 0, 0.0811, 0.6258], ["Cl", "16h", 0, 0.0817, 0.1259]], "relaxed_in": "r²SCAN+rVV10", "starting_structure": "a calculated one from the Materials Project"}, "values": {"sites": {"Cs": {"Vzz_1e21_V_per_m2": 6.02, "asymmetry": 0.5, "isotope": "133Cs", "quadrupole_coupling_size_MHz": 0.499, "highest_NQR_line_MHz": 0.104}, "Sc1": {"Vzz_1e21_V_per_m2": -3.64, "asymmetry": 0.14, "isotope": "45Sc", "quadrupole_coupling_size_MHz": 19.4, "highest_NQR_line_MHz": 4.14}, "Sc2": {"Vzz_1e21_V_per_m2": -3.44, "asymmetry": 0.29, "isotope": "45Sc", "quadrupole_coupling_size_MHz": 18.3, "highest_NQR_line_MHz": 3.89}, "C": {"Vzz_1e21_V_per_m2": 0.06, "asymmetry": 0.0}, "Cl1": {"Vzz_1e21_V_per_m2": 5.63, "asymmetry": 0.0, "Vzz_axis": "along c (towards a neighbouring Sc)", "isotope": "35Cl", "quadrupole_coupling_size_MHz": 11.1, "highest_NQR_line_MHz": 5.56}, "Cl2": {"Vzz_1e21_V_per_m2": -4.56, "asymmetry": 0.68, "Vzz_axis": "at 80° to its shortest bond (to Sc)", "isotope": "35Cl", "quadrupole_coupling_size_MHz": 9.02, "highest_NQR_line_MHz": 4.84}, "Cl3": {"Vzz_1e21_V_per_m2": -3.05, "asymmetry": 0.65, "Vzz_axis": "at right angles to c", "isotope": "35Cl", "quadrupole_coupling_size_MHz": 6.02, "highest_NQR_line_MHz": 3.21}, "Cl4": {"Vzz_1e21_V_per_m2": -5.5, "asymmetry": 0.67, "Vzz_axis": "at right angles to c", "isotope": "35Cl", "quadrupole_coupling_size_MHz": 10.9, "highest_NQR_line_MHz": 5.83}}}, "ground_state": {"method": "r²SCAN+rVV10", "program": "dft", "energy_above_hull_meV_per_atom": 0, "magnetic_order": "ferromagnetic", "kind_of_order_is_decided_in_this_method": false}, "notes_on_the_results": {"notes": ["By Löwdin's projections, Cl1's p orbital along the axis of Vzz holds 1.81 electrons, and the two across it 1.84 each on average; Cl2's p orbital along the axis of Vzz holds 1.88 electrons, and the two across it 1.80 each on average; Cl4's p orbital along the axis of Vzz holds 1.88 electrons, and the two across it 1.80 each on average. These counts move charge from anions to cations, so they compare only between sites with like neighbours, and to about 0.03 electron. In our tests an imbalance of under 0.2 electron followed the gradient poorly.", "At Cs, Sc1, Sc2 and C, a coarser mesh of k-points may change the gradient by up to a quarter, or by 0.04 × 10²¹ V/m² where it is small.", "The remaining notes are on the crystal's structure and ground state.", "The magnetic order is undecided, since the lowest states are too close to rank with confidence.", "The ground state's Fermi level lies about 0.2 eV below a gap of about 0.3 eV, with 2 holes between them for every 48 atoms."]}, "run_times": {"this_property": ["r²SCAN+rVV10 single point with electric field gradients, 2 runs (48 atoms, spin-polarised): 82 s (45 k-points) and 2.4 min (96 k-points) on 16 vCPUs (AMD EPYC).", "r²SCAN+rVV10 single point (48 atoms, 6×6×6 k-mesh, spin-polarised): 5.0 min on 16 vCPUs (AMD EPYC).", "Together these used 2.3 vCPU-hours."]}}